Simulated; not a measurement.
{"film": "amorphous MgSiO₃", "guest": "K", "method": "Plane-wave PAW DFT in our DFT code, at Γ, in fixed periodic cells with one added atom of the guest. Many starts were proposed by a learned potential, and r²SCAN found every structure here, with a cutoff of 330 eV, coarse grids and a held total spin. Energies are single points at those structures, with a free spin and the program's search for lower electronic states, in r²SCAN, r²SCAN+rVV10 and PBEsol at 570 eV, and in HSE06 and DD-PBE0 at 510 eV. (The cutoffs are smooth, and the program's warnings quote their upper ends, 10% higher.) Another method may prefer another site, spin or path than r²SCAN's. DD-PBE0 is PBE0 with 1/ε∞ of exact exchange, here 0.4. A full shell with a wide gap was tested for a magnetic state only in r²SCAN. There is no spin–orbit coupling, and no thermal or zero-point term. A cell's highest filled and lowest empty Kohn–Sham levels are given where they lie at the guest, shifted for its images, which can put them outside the gap.", "cells": "The film is modelled by 5 periodic cells, with no surface, which were chosen from 8 for a low energy and a wide gap. They were quenched from the melt, with springs to keep hot anions from pairing: 5 by the learned potential NEP89, under 1 GPa, at a median of about 9 K/ps. The learned potential PET-MAD-S 1.6 then annealed each briefly and kept whichever of 210 or more local disturbances lowered it, and r²SCAN+rVV10 relaxed it to zero stress. This record uses 2 of them.", "check_against_measurements": "We found no measured energy of solution or charge level to check these against. Ten ions' bonds in silica, two silicate glasses and As₂Se₃ were a mean of 3.7% from those in X-ray absorption, and mostly too long, which missed our mark of 3%. The measured ions have compensating charges nearby, which these lack, and six are in a glass of another composition.", "known_errors": "Cells scatter by a median 0.14 eV, and in 10 trials another seed's first search moved the stablest energy by a mean of 0.15 eV (each about 6% of a typical one), and at worst by 0.65 eV. In cells four times as large, 9 energies at charge +1 moved by a mean of 0.02 eV (about 1%), 16 at +2 by 0.10 eV (2%), and 10 at higher charges by 0.25 eV (5%), and at worst by 0.53 eV. About a tenth of charged sites have a potential that is centred away from the guest, and can be further off. VASP's r²SCAN, at the same structures, differed from 21 energies of solution by a mean of 0.04 eV (1.5%). A search twice as hard found a site over 0.1 eV lower for 16 of 81 charges, and ended that much higher for 3. Real films have rarer and deeper sites, and other defects, than a few small cells do, and their density may differ.", "film_alone": {"atoms_in_a_cell": {"Mg": 22, "O": 66, "Si": 22}, "density_g_per_cm3": 2.81, "r²SCAN_permittivity_at_Γ_as_a_median_of_three_cells": {"static": 7.14, "optical": 2.53}, "gap_at_Γ_eV": {"r²SCAN": 4.49, "r²SCAN+rVV10": 4.39, "PBEsol": 3.8, "HSE06": 5.57, "DD-PBE0": 7.84}}, "definitions": "An energy of solution is that of moving one atom from its own crystal (bcc K, relaxed in each semilocal method on a dense mesh), or from the vacuum, to the lowest site found in a cell. Any electrons go to or from the middle of that method's gap. A real contact sets another Fermi level, and each eV higher adds the charge × 1 eV, so a negative energy needn't mean that the metal dissolves. A charge is the whole cell's, and needn't be the guest's oxidation state. Its images are corrected by Kumagai and Oba's scheme. Charges from 0 to +1 were tried. A learned potential relaxed over 100 starts in a cell, in its voids and its bonds, and at each charge r²SCAN relaxed the lowest few and some others. The guest replaces no atom, so a slow reaction with the film could end lower. A charge has values only if r²SCAN leaves no loose electron, hole or spin in the film in at least half of the cells, though the film's own bonds may take up or give a pair of electrons. A level under 0 or over the gap lies in a band. Two of the film's atoms count as bonded up to 0.33 Å over their covalent radii's sum, unless both are Si, Ge, B or P and they share two or more N, O or C neighbours. A bond is listed as broken or made only if their distance also changes by over 0.5 Å, and a metal's contacts with metals, Si or Ge aren't listed.", "stablest_charge_at_mid-gap": {"r²SCAN": "+1", "r²SCAN+rVV10": "+1", "PBEsol": "+1", "HSE06": "+1", "DD-PBE0": "+1"}, "its_mean_energy_of_solution_eV": {"from_its_crystal": {"r²SCAN": -2.32, "r²SCAN+rVV10": -2.57, "PBEsol": -2.25}, "from_the_free_atom": {"r²SCAN": -3.17, "r²SCAN+rVV10": -3.48, "PBEsol": -3.18, "HSE06": -3.15, "DD-PBE0": -3.46}}, "references'_moments_μB": {"the_free_atom": 1.0}, "methods_agree_on": {"the_sign_from_its_crystal": true, "the_sign_from_the_free_atom": true}, "by_charge": {"+1": {"mean_from_its_crystal_eV": {"r²SCAN": -2.32, "r²SCAN+rVV10": -2.57, "PBEsol": -2.25}, "mean_from_the_free_atom_eV": {"r²SCAN": -3.17, "r²SCAN+rVV10": -3.48, "PBEsol": -3.18, "HSE06": -3.15, "DD-PBE0": -3.46}, "r²SCAN_lowest_sites": {"cell 1": {"from_its_crystal_eV": -2.29, "charge_correction_in_that_eV": 0.26, "film's_bonds_changed": {"broken": {"Mg–O": 2}, "made": {"Mg–O": 2}}, "neighbours_Å": "O 2.62, O 2.63, O 2.65, O 2.81, O 2.95, O 2.97, O 3.03", "guest's_Bader_charge_e": 0.86, "cell's_moment_μB": 0, "highest_filled_level": {"over_the_film's_valence_edge_eV": -0.6, "share_on_the_guest": 0.0}, "atoms_within_3.6_Å_of_the_guest_xyz": "O -0.92 -0.25 -2.44; O 1.43 -2.19 0.31; O 2.51 0.84 -0.02; O -0.80 0.60 2.62; O -1.21 -2.09 1.70; O 0.78 2.80 0.63; O 1.63 -0.29 2.53; Mg 0.85 -2.08 2.07; Si 2.35 2.32 0.63; Mg -2.35 -0.68 2.35; O -1.69 2.33 -1.90; Mg -0.67 3.38 -0.60; Si -1.93 1.01 -2.79; Mg -0.53 2.65 2.32; Si 0.57 0.42 3.50; Mg -2.54 -1.57 -1.98"}, "cell 2": {"from_its_crystal_eV": -2.36, "charge_correction_in_that_eV": 0.18, "film's_bonds_changed": {"broken": {"Mg–O": 8}, "made": {"Mg–O": 10}}, "neighbours_Å": "O 2.46, O 2.73, O 2.76, O 2.81, O 2.83, O 2.85, O 3.17", "guest's_Bader_charge_e": 0.86, "cell's_moment_μB": 0, "highest_filled_level": {"over_the_film's_valence_edge_eV": -0.32, "share_on_the_guest": 0.0}, "atoms_within_3.6_Å_of_the_guest_xyz": "O -0.77 0.02 2.33; O 2.15 1.67 -0.16; O 2.24 -1.61 0.12; O 1.30 -1.22 -2.17; O -1.47 1.75 -1.68; O -1.49 -1.99 -1.38; O 0.00 3.17 0.00; Si 1.45 2.82 0.78; O -1.10 -2.56 1.76; Si 2.73 -1.30 -1.40; Si -1.66 -1.24 2.66; O 1.13 2.39 2.28; Mg 0.53 0.05 -3.46; Mg 0.17 -3.08 -1.68; Mg -2.65 -2.37 0.28; Si -1.37 3.19 -0.93"}}}}, "charges_with_no_value": {"0": "In r²SCAN an electron lies in the film, away from the guest, in most or all of the cells."}, "doubts": ["Some of these results are doubtful; see the notes after them."], "notes_on_the_results": {"doubts": ["At charge +1 in cell 2, the film ends 0.36 eV lower in r²SCAN once the guest is taken out again, and that gain isn't counted."]}, "run_times": ["the guest's starting places, by geometry alone, 2 runs: 8 s each on 4 vCPUs (AMD EPYC).", "relaxations with a learned potential, and not DFT, 8 runs (111 atoms): 7 to 45 s each on one shared H100.", "relaxations at each charge, in r²SCAN at the searches' cutoff, in our DFT code, 2 runs (111 atoms): 228 to 339 s each on 8 vCPUs (AMD EPYC).", "single points in r²SCAN, then r²SCAN+rVV10, then PBEsol, with the search for lower states, in our DFT code, 4 runs (110 to 111 atoms): 44 to 264 s each on 8 vCPUs (AMD EPYC, Intel Xeon).", "single points in HSE06, then DD-PBE0, with the search for lower states, in our DFT code, 2 runs (110 atoms): 12 s each on one H200.", "relaxations at each charge, in r²SCAN at the searches' cutoff, in our DFT code, 2 runs: 7 s each on 4 vCPUs (Intel Xeon).", "single points in HSE06, then DD-PBE0, with the search for lower states, in our DFT code, 2 runs (111 atoms): 161 to 278 s each on 16 vCPUs (AMD EPYC, Intel Xeon).", "relaxations of the film with the guest taken out, in r²SCAN at the searches' cutoff, in our DFT code, 2 runs (110 atoms): 159 to 231 s each on 4 vCPUs (Intel Xeon).", "single points in r²SCAN, with the search for lower states, in our DFT code, 2 runs (110 atoms): 62 to 156 s each on 8 vCPUs (AMD EPYC 9755, Intel Xeon).", "the free atom in r²SCAN, in our DFT code (1 atoms): 40 s on 8 vCPUs (AMD EPYC).", "the free atom in r²SCAN+rVV10, in our DFT code (1 atoms): 37 s on 8 vCPUs (AMD EPYC).", "the free atom in PBEsol, in our DFT code (1 atoms): 19 s on 8 vCPUs (AMD EPYC).", "the free atom in HSE06, in our DFT code (1 atoms): 25 s on 8 vCPUs (AMD EPYC).", "the free atom in DD-PBE0, in our DFT code (1 atoms): 52 s on 8 vCPUs (AMD EPYC).", "the guest's own crystal, relaxed in r²SCAN, in our DFT code (1 atoms): 12 s on 8 vCPUs (AMD EPYC).", "the guest's own crystal, relaxed in r²SCAN+rVV10, in our DFT code (1 atoms): 15 s on 8 vCPUs (AMD EPYC).", "the guest's own crystal, relaxed in PBEsol, in our DFT code (1 atoms): 11 s on 8 vCPUs (AMD EPYC)."]}